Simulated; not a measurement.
{"formula": "SrRhF5", "space_group": "P2_1/c", "property": "refractive index and optical absorption", "method": {"name": "r²SCAN by independent particles, moved to HSE06's gap, without excitons, local fields, phonons or spin–orbit coupling", "program": "dft", "known_error": "In our tests on 54 crystals with direct gaps over 1.2 eV, it missed the refractive index measured below the gap by 3% on average, while Abbe numbers were about a quarter too high, and absorption near the edge was often only half the measured."}, "notes": ["If this gap lies between the filled and the empty d levels of Rh, excitations within that shell can absorb light far below it.", "The onsets share the error of HSE06's gap. In our tests on 13 compounds of Ru, Rh or Os without moments, to which it gave under 2.3 eV, HSE06's gap was always wider than the measured one, by 0.35 eV on average.", "The remaining notes are on the crystal's structure and ground state.", "In our tests on compounds of Rh, Ir, Pd, Pt or Au with oxygen or a halogen, the gap in r²SCAN was typically 30 to 50% narrower than HSE06's, which may itself be too wide."], "caution": "Some of these results are doubtful; see the notes after them.", "values": {"refractive_index_at_long_wavelengths": 1.67, "electronic_permittivity": 2.77, "refractive_index_at_589_nm": 1.69, "refractive_index_at_589_nm_by_polarisation": {"at 22° from c": 1.66, "along b": 1.69, "at 28° from a": 1.73}, "birefringence_at_long_wavelengths": 0.057, "birefringence_at_589_nm": 0.068, "abbe_number": 31, "onset_of_direct_absorption_at_1_per_μm_eV": 3.87, "onset_above_band_gap_eV": 0.06, "onset_of_direct_absorption_at_10_per_μm_eV": 4.08, "direct_absorption_at_589_nm_per_μm": 0, "efficiency_of_an_ideal_solar_cell_0.5_μm_thick_by_direct_absorption_percent": 0.1}, "structure": {"cell": {"a": 7.119, "b": 7.275, "c": 14.699, "beta": 95.84}, "sites": [["Sr", "4e", -0.0011, 0.1593, 0.1378], ["Sr", "4e", 0.3214, 0.164, 0.414], ["Rh", "4e", 0.1838, 0.6857, 0.1294], ["Rh", "4e", 0.4953, 0.6117, 0.336], ["F", "4e", 0.0158, 0.5017, 0.8919], ["F", "4e", 0.0212, 0.6812, 0.7089], ["F", "4e", 0.0411, 0.6705, 0.5331], ["F", "4e", 0.3035, 0.1735, 0.2429], ["F", "4e", 0.3063, 0.5193, 0.4139], ["F", "4e", 0.3001, 0.5359, 0.2344], ["F", "4e", 0.3097, 0.1839, 0.0664], ["F", "4e", 0.3434, 0.5678, 0.0429], ["F", "4e", 0.362, 0.6542, 0.8409], ["F", "4e", 0.4061, 0.6482, 0.6529]], "relaxed_in": "r²SCAN", "starting_structure": "a guess, made by putting other elements into another crystal's structure, and relaxing or resizing it with learned potentials"}, "ground_state": {"method": "r²SCAN", "program": "dft", "energy_above_hull_meV_per_atom": 1, "magnetic_order": "none"}, "notes_on_the_results": {"notes": ["Every transition is moved up by 1.86 eV, which makes the least direct gap 3.81 eV, as in HSE06. That is also its band gap.", "The transition across r²SCAN's least direct gap, at Γ, is forbidden or nearly so: its Kane energy 2|p|²/m is under 0.01 eV. No transition at that point up to 3.0 eV higher has a mean Kane energy of 1 eV.", "Some polarisation reaches 1 per μm at 3.85 eV, and at 3.99 eV all of them do, a spread of 0.14 eV. The first polarisation lies along b and the last at 26° from c, 90° apart.", "Up to 11 eV, the mean ε₂, smoothed by 0.1 eV, has peaks of 1.0 at 4.5 eV, 0.94 at 5.2 eV, 3.7 at 8.6 eV and 3.7 at 9.1 eV.", "Spin–orbit coupling, which is left out, narrows the band gap by 0.06 eV, and may move the onsets by as much."]}, "run_times": {"this_property": ["HSE06 single point with band energies (56 atoms, 18 k-points, bands at 6 k-points): 61 s on 32 vCPUs (AMD EPYC).", "r²SCAN single point with independent-particle optics (56 atoms, 24 k-points, 491 bands, k·p interpolation between the k-points): 95 s on 16 vCPUs (AMD EPYC).", "r²SCAN single point with independent-particle optics (56 atoms, 24 k-points, 1 k-point for the optics, 158 empty bands): 43 s on 16 vCPUs (AMD EPYC).", "Together these used 69 vCPU-minutes."]}}